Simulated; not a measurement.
{"formula": "LaY3In4", "space_group": "Pmma", "property": "core-level shift in X-ray photoemission", "of": {"line": "In 3d", "reference": "indium, in space group 139"}, "method": {"name": "r²SCAN without spin–orbit coupling, with a core electron lifted to the Fermi level on one atom in a supercell of 64 atoms, and the valence electrons relaxed (ΔSCF). Our own script subtracts the reference crystal's result", "program": "VASP 6.6.1", "known_error": "Our only tests on magnets were ten lines of Fe, Co, Ni, NiO, Co₃Sn₂S₂, CuBi₂O₄ and VN (to which r²SCAN gives moments), of which divalent Cu's lay 1.5 eV below the measured one, and the others from 0.7 below to 0.4 above, while in ionic oxides without moments most lines were about 1 eV too high."}, "notes": ["The sites of In are numbered as the structure lists them, and a value without a site is the mean over its atoms.", "A positive shift is a higher binding energy than the reference's. The initial-state part is from the level's depth in the ground state, and the screening part is positive where the hole is screened less well than in the reference. Satellites, vibrations and surfaces are left out.", "The level's depth is from the crystal's own cell, and the screening part from two runs of the supercell with the same settings, with the hole and without. There the hole's atom is a species of its own, and the others may have softer PAW files.", "The reference was calculated at its measured structure."], "caution": "The crystal's structure or ground state is in some doubt; see the notes after the results.", "values": {"binding_energy_from_the_fermi_level_eV": 443.5, "binding_energy_shift_eV": -0.4, "initial_state_part_eV": -0.32, "screening_part_eV": -0.08, "binding_energy_from_the_fermi_level_by_site_eV": {"In1": 443.51, "In2": 443.49}, "binding_energy_shift_by_site_eV": {"In1": -0.39, "In2": -0.41}, "initial_state_part_by_site_eV": {"In1": -0.34, "In2": -0.31}, "screening_part_by_site_eV": {"In1": -0.06, "In2": -0.1}, "counted_from": "the Fermi level", "reference_counted_from": "the Fermi level"}, "structure": {"cell": {"a": 10.853, "b": 7.249, "c": 5.586}, "sites": [["La", "2a", 0, 0, 0], ["Y", "2b", 0, 0.5, 0], ["Y", "2e", 0.25, 0, 0.4234], ["Y", "2f", 0.25, 0.5, 0.4096], ["In", "4h", 0, 0.264, 0.5], ["In", "4k", 0.25, 0.2635, 0.9025]], "relaxed_in": "r²SCAN", "starting_structure": "a calculated one from the Alexandria database"}, "ground_state": {"method": "r²SCAN", "program": "our DFT code", "energy_above_hull_meV_per_atom": 30, "magnetic_order": "ferromagnetic", "kind_of_order_is_decided_in_this_method": false}, "notes_on_the_results": {"notes": ["The spins were started in the crystal's ferromagnetic order. The reference, indium, is calculated with no moments allowed, so any shift includes what the moments themselves do.", "The remaining notes are on the crystal's structure and ground state.", "The magnetic order is undecided, since the lowest states are too close to rank with confidence. DFT often gives a metal weak moments that the real one lacks, so this one's may not be real."]}, "run_times": {"this_property": ["VASP, r²SCAN ground state with its core levels, 2 runs: 42 s (1 atom, 20×20×20 k-mesh) and 32 min (16 atoms, 210 k-points, spin-polarised) on 16 vCPUs (AMD EPYC).", "VASP, r²SCAN ΔSCF core-level binding energy from a ground state and a core-hole run, 3 runs: from 4.8 min (27 atoms, 75 k-points) to 92 min (64 atoms, 16 k-points, spin-polarised) on 16 vCPUs (AMD EPYC), summing to 2.9 h.", "Together these used 55 vCPU-hours.", "Its runs, timed or not, include those on its reference."]}}